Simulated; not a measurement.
{"material": "amorphous SiO₂/largely crystalline HfO₂ with an oxide layer of 50% V and 50% Zr", "family": "dipole layers between amorphous silica and largely crystalline hafnia", "design": {"dopant": "V", "codopant": "Zr", "share": 50}, "added_cations_1e14_per_cm2": {"V": 3.63, "Zr": 3.63}, "method": "Learned potentials made this structure. NEP89 quenched the two films, and PET-MAD relaxed them, and then, with every mass set to 25 u, melted the middle of the stack at 5000 K, held it at 3200 K for 4.5 ps, cooled it to 1400 K in 9 ps and then to 100 K, and relaxed it. r²SCAN at 500 eV (PAW, Γ point, dipole correction) then relaxed it for up to 12 steps, towards 0.12 eV/Å. Atoms tagged 0 stayed where the potentials put them, and those tagged 2 moved as one body. The undoped stacks' and crystalline oxides' values were calculated beforehand in the DFT code, with the same PAW files. A threshold shift is the vacuum step of a blank, which is the same stack with a layer of HfO₂, less this stack's.", "check_against_measurements": "This method missed its check: for six elements, differences between mean shifts were 0.32 V off, where 0.25 was allowed and predicting no change gives 0.44. That supports a large change's direction, and not its size. The other quantities are unchecked. No measured shift was compared for V. No measured shift was compared for Zr.", "limits": "There is no silicon channel, gate metal or fixed charge, and the layer was put at the interface by hand. The potentials have no explicit long-range electrostatics. PET-MAD's energies favour large dipoles more than r²SCAN's do, so it probably exaggerates differences between layers. The slab's free faces can set its gap. The melt's height is fixed by an assumed volume for each oxide, which the added thickness mostly repeats.", "note": "This is one small glass. Its step scatters from glass to glass by 0.6 to 1.2 V, depending on the layer, so only the mean of many is a prediction. A state's shares are as the DFT code divides it among the atoms, and another division would give other shares.", "zero_of_the_shifts": "The blank only adds HfO₂ to HfO₂, which should shift nothing, yet its vacuum step lies 0.26 ± 0.05 V from that of the stack with no layer, for an unknown cause. So the zero of these shifts is unsure by about that much, and those from the blank were mostly more negative than the measured ones. This layer's mean shift is negative from the blank and positive from the stack with no layer, so the calculation doesn't show which way it moves a threshold.", "threshold_shift_of_all_cells_V": {"mean": -0.211, "standard_error": 0.069, "cells": 127, "mean_from_the_stack_with_no_layer": 0.052}, "r2SCAN": {"vacuum_step_hafnia_less_silica_eV": -0.496, "slab_gap_eV": 2.319, "highest_filled_state_shares": {"O": 0.93, "Si": 0.0, "Hf": 0.02, "Zr": 0.04, "V": 0.0}, "lowest_empty_state_shares": {"O": 0.29, "Si": 0.01, "Hf": 0.0, "Zr": 0.01, "V": 0.68}, "threshold_shift_V": -0.472, "largest_force_left_eV_per_angstrom": 0.076, "dopants": {"V": {"effective_coordination_number": 3.7, "oxygen_bond_angstrom": 1.697, "share_of_its_oxygens_on_Si": 0.07, "share_of_its_oxygens_on_Hf": 0.57}, "Zr": {"effective_coordination_number": 4.96, "oxygen_bond_angstrom": 2.066, "share_of_its_oxygens_on_Si": 0.28, "share_of_its_oxygens_on_Hf": 0.5}}, "Si_O_Si_bridges": 45, "oxygens_on_one_Si": 6, "O_O_bonds": 0}, "structure_from_the_learned_potentials": {"cell_angstrom": [10.5, 10.5, 30.0], "elements": "O O O Si O O Si O O Si Si Si O O Si Si O Si O Si O Si Si Si O O Si O Si O O O Si Si O O Si O O Si O O Si O O O O O O O O O O Si O Si Si O O Si O O O O O O O O Si O O O O Hf Hf O O O O O O O O Hf Hf O O Hf O O O Hf O O O O Hf Hf O O O O Hf O Hf O O O Hf O Hf Hf O O O O O Hf Hf Hf O O O Hf Hf O O Hf O Hf O O O Hf O Hf O O O O Hf O Hf O O Zr V O O Zr O Zr Zr O O V O O O O O O V O O O V O O O", "tags": "01101111001111000100001000001101110101111011110100001100111001111000101021211221222121121211111111222211122221221211122112212211122222112112221111111111111111111111111111", "positions_angstrom": [[9.99, 1.163, 5.487], [6.77, 0.242, 11.115], [0.476, 4.516, 16.254], [6.334, 0.602, 7.277], [10.416, 8.039, 9.358], [7.295, 4.74, 12.865], [8.113, 3.725, 11.93], [0.61, 9.204, 11.503], [8.33, 4.993, 7.979], [7.31, 4.896, 9.243], [0.049, 1.556, 9.325], [3.665, 7.658, 9.387], [8.516, 9.087, 10.589], [0.648, 2.768, 10.189], [10.016, 8.405, 7.867], [2.273, 7.023, 7.097], [2.165, 5.665, 6.199], [5.708, 6.341, 11.2], [5.89, 4.426, 8.563], [10.462, 2.546, 6.276], [2.137, 4.033, 8.268], [7.879, 7.685, 6.053], [4.244, 3.585, 11.592], [8.198, 4.75, 6.362], [9.816, 9.944, 7.366], [5.176, 10.099, 6.725], [4.969, 8.501, 6.947], [7.59, 0.715, 6.258], [6.225, 1.482, 11.938], [6.92, 6.24, 10.122], [8.616, 7.689, 7.491], [5.281, 2.449, 11.064], [0.094, 5.465, 11.816], [9.911, 8.29, 10.856], [2.608, 6.528, 8.622], [7.814, 3.827, 10.332], [9.007, 10.452, 6.042], [1.05, 5.484, 13.09], [3.04, 3.693, 10.58], [7.885, 10.472, 9.998], [2.786, 0.264, 11.636], [3.49, 7.952, 6.502], [7.006, 5.957, 13.849], [9.751, 6.877, 11.637], [9.089, 1.062, 9.852], [5.182, 0.837, 13.018], [8.546, 9.016, 5.29], [9.642, 4.164, 12.095], [6.987, 0.029, 8.642], [0.841, 7.789, 7.146], [8.214, 6.169, 5.52], [1.482, 3.083, 5.915], [4.41, 7.151, 10.719], [3.716, 0.059, 12.955], [6.249, 7.796, 6.209], [5.566, 3.624, 7.164], [1.671, 3.971, 9.813], [6.198, 7.024, 12.684], [1.117, 0.346, 9.499], [2.477, 4.132, 6.683], [10.492, 2.224, 7.859], [7.581, 2.267, 12.428], [4.073, 8.98, 12.997], [2.721, 8.88, 9.817], [3.044, 0.714, 14.254], [5.664, 2.043, 7.477], [4.088, 3.887, 6.536], [4.992, 8.235, 8.536], [1.808, 9.924, 10.637], [6.736, 4.058, 6.116], [0.916, 5.274, 10.424], [9.41, 3.754, 5.932], [3.526, 0.439, 22.696], [8.671, 0.352, 20.526], [2.113, 5.696, 23.181], [6.671, 2.189, 17.252], [2.236, 9.174, 21.107], [8.734, 2.197, 24.661], [8.736, 9.193, 24.662], [2.222, 5.666, 21.042], [0.998, 0.446, 22.896], [6.249, 3.947, 22.896], [0.676, 9.197, 24.708], [6.588, 5.825, 19.156], [10.03, 0.445, 24.288], [7.681, 7.689, 19.12], [5.327, 4.744, 17.857], [2.114, 9.195, 23.182], [4.719, 5.697, 20.343], [8.735, 5.697, 24.663], [10.337, 9.433, 16.922], [9.3, 3.674, 20.528], [7.751, 4.033, 19.255], [7.702, 2.233, 21.003], [7.52, 5.98, 21.033], [8.314, 6.472, 14.576], [3.466, 7.44, 20.571], [6.141, 9.055, 19.269], [8.777, 7.44, 22.704], [3.484, 9.193, 24.654], [8.778, 0.441, 22.705], [0.675, 2.196, 24.709], [1.283, 7.901, 17.113], [2.547, 4.222, 18.762], [1.014, 5.602, 19.307], [6.25, 0.448, 22.896], [3.524, 3.943, 22.698], [0.996, 3.946, 22.893], [4.777, 7.446, 24.283], [7.54, 5.997, 17.283], [7.366, 9.197, 23.189], [2.112, 2.197, 23.181], [7.604, 9.152, 21.103], [5.923, 2.196, 24.71], [4.959, 8.156, 15.393], [10.039, 5.7, 20.656], [10.131, 9.446, 20.413], [4.777, 0.445, 24.282], [10.03, 3.945, 24.287], [1.616, 3.199, 17.236], [2.272, 2.234, 21.075], [0.999, 7.445, 22.895], [6.25, 7.447, 22.898], [3.544, 3.954, 20.551], [4.777, 3.945, 24.282], [5.924, 5.695, 24.71], [2.056, 0.489, 18.79], [6.551, 2.383, 19.234], [5.11, 4.926, 11.568], [7.364, 2.197, 23.188], [3.482, 2.194, 24.652], [3.484, 5.697, 24.653], [0.677, 5.694, 24.708], [10.029, 7.445, 24.287], [4.856, 2.64, 20.021], [8.941, 7.522, 20.645], [3.526, 7.441, 22.697], [3.352, 1.773, 16.814], [2.84, 3.884, 15.63], [8.774, 3.944, 22.705], [7.365, 5.696, 23.19], [5.924, 9.198, 24.709], [1.338, 0.439, 20.629], [2.594, 9.444, 16.634], [0.086, 3.797, 18.908], [9.168, 5.779, 16.317], [4.663, 7.594, 13.893], [8.502, 0.964, 15.703], [6.942, 0.408, 19.36], [1.758, 5.581, 14.921], [10.193, 1.756, 20.725], [4.845, 6.212, 16.71], [4.006, 2.391, 14.805], [4.932, 8.714, 20.667], [9.203, 0.865, 18.44], [7.436, 2.414, 15.791], [0.566, 1.602, 16.638], [8.366, 3.798, 15.78], [0.429, 7.006, 15.518], [10.329, 6.67, 18.017], [4.718, 10.184, 18.148], [6.032, 2.573, 14.805], [3.234, 0.187, 17.57], [5.298, 7.404, 18.254], [3.362, 6.585, 13.903], [2.813, 6.53, 16.521], [9.768, 0.528, 16.916], [2.157, 7.364, 18.968], [5.714, 5.809, 14.81], [3.73, 3.316, 13.084]]}, "structure_after_r2SCAN": {"cell_angstrom": [10.5, 10.5, 30.0], "elements": "O O O Si O O Si O O Si Si Si O O Si Si O Si O Si O Si Si Si O O Si O Si O O O Si Si O O Si O O Si O O Si O O O O O O O O O O Si O Si Si O O Si O O O O O O O O Si O O O O Hf Hf O O O O O O O O Hf Hf O O Hf O O O Hf O O O O Hf Hf O O O O Hf O Hf O O O Hf O Hf Hf O O O O O Hf Hf Hf O O O Hf Hf O O Hf O Hf O O O Hf O Hf O O O O Hf O Hf O O Zr V O O Zr O Zr Zr O O V O O O O O O V O O O V O O O", "tags": "01101111001111000100001000001101110101111011110100001100111001111000101021211221222121121211111111222211122221221211122112212211122222112112221111111111111111111111111111", "positions_angstrom": [[9.99, 1.163, 5.487], [6.812, 0.389, 11.105], [0.367, 4.778, 16.399], [6.334, 0.602, 7.277], [10.402, 8.078, 9.366], [7.354, 4.888, 12.953], [8.11, 3.838, 11.996], [0.631, 9.244, 11.504], [8.33, 4.993, 7.979], [7.31, 4.896, 9.243], [0.082, 1.599, 9.34], [3.659, 7.672, 9.391], [8.524, 9.161, 10.607], [0.68, 2.82, 10.194], [10.016, 8.405, 7.867], [2.273, 7.023, 7.097], [2.165, 5.665, 6.199], [5.72, 6.396, 11.217], [5.89, 4.426, 8.563], [10.462, 2.546, 6.276], [2.137, 4.033, 8.268], [7.879, 7.685, 6.053], [4.243, 3.677, 11.627], [8.198, 4.75, 6.362], [9.816, 9.944, 7.366], [5.176, 10.099, 6.725], [4.969, 8.501, 6.947], [7.59, 0.715, 6.258], [6.231, 1.59, 11.956], [6.901, 6.257, 10.102], [8.616, 7.689, 7.491], [5.263, 2.536, 11.081], [0.095, 5.542, 11.852], [9.913, 8.351, 10.867], [2.608, 6.528, 8.622], [7.815, 3.888, 10.386], [9.007, 10.452, 6.042], [1.012, 5.62, 13.15], [3.076, 3.846, 10.576], [7.9, 10.538, 9.995], [2.796, 0.332, 11.658], [3.49, 7.952, 6.502], [6.998, 6.15, 13.863], [9.731, 6.938, 11.64], [9.112, 1.114, 9.836], [5.216, 0.914, 13.023], [8.546, 9.016, 5.29], [9.655, 4.233, 12.126], [6.987, 0.029, 8.642], [0.841, 7.789, 7.146], [8.214, 6.169, 5.52], [1.482, 3.083, 5.915], [4.391, 7.14, 10.713], [3.757, 0.143, 12.971], [6.249, 7.796, 6.209], [5.566, 3.624, 7.164], [1.685, 4.041, 9.824], [6.218, 7.146, 12.654], [1.149, 0.393, 9.517], [2.477, 4.132, 6.683], [10.492, 2.224, 7.859], [7.541, 2.402, 12.51], [4.135, 9.068, 12.938], [2.733, 8.908, 9.826], [3.079, 0.779, 14.288], [5.664, 2.043, 7.477], [4.088, 3.887, 6.536], [4.992, 8.235, 8.536], [1.841, 9.969, 10.658], [6.736, 4.058, 6.116], [0.915, 5.329, 10.455], [9.41, 3.754, 5.932], [3.288, 0.782, 22.901], [8.461, 0.679, 20.736], [1.875, 6.039, 23.386], [6.55, 2.56, 17.456], [2.005, 9.51, 21.291], [8.496, 2.54, 24.866], [8.498, 9.536, 24.867], [1.983, 5.988, 21.221], [0.76, 0.79, 23.101], [6.011, 4.291, 23.101], [0.438, 9.54, 24.913], [6.374, 6.156, 19.357], [9.792, 0.789, 24.493], [7.507, 7.98, 19.308], [5.139, 5.06, 18.017], [1.876, 9.539, 23.386], [4.483, 6.038, 20.483], [8.497, 6.041, 24.868], [10.238, 9.686, 17.03], [9.054, 4.029, 20.739], [7.503, 4.371, 19.46], [7.47, 2.567, 21.196], [7.281, 6.303, 21.24], [8.265, 6.69, 14.648], [3.187, 7.779, 20.769], [5.973, 9.376, 19.433], [8.54, 7.784, 22.909], [3.246, 9.537, 24.859], [8.54, 0.785, 22.91], [0.438, 2.54, 24.914], [1.179, 8.117, 17.204], [2.308, 4.486, 18.928], [0.771, 5.885, 19.461], [6.012, 0.792, 23.101], [3.287, 4.286, 22.903], [0.759, 4.289, 23.098], [4.54, 7.789, 24.488], [7.349, 6.302, 17.378], [7.128, 9.54, 23.394], [1.874, 2.54, 23.386], [7.343, 9.486, 21.287], [5.686, 2.54, 24.914], [4.801, 8.378, 15.412], [9.814, 6.074, 20.822], [9.89, 9.736, 20.675], [4.539, 0.788, 24.486], [9.792, 4.289, 24.492], [1.536, 3.475, 17.322], [2.047, 2.578, 21.275], [0.761, 7.788, 23.1], [6.013, 7.791, 23.103], [3.308, 4.295, 20.742], [4.54, 4.289, 24.487], [5.686, 6.039, 24.915], [1.934, 0.845, 19.0], [6.32, 2.713, 19.447], [5.152, 4.992, 11.686], [7.126, 2.54, 23.393], [3.245, 2.537, 24.857], [3.247, 6.04, 24.858], [0.44, 6.038, 24.913], [9.792, 7.788, 24.492], [4.615, 2.976, 20.205], [8.729, 7.877, 20.873], [3.289, 7.785, 22.902], [3.201, 2.003, 16.894], [2.679, 4.06, 15.651], [8.537, 4.288, 22.91], [7.127, 6.04, 23.395], [5.686, 9.542, 24.914], [1.138, 0.804, 20.823], [2.461, 9.71, 16.847], [-0.194, 4.126, 19.143], [9.001, 6.022, 16.45], [4.624, 7.706, 13.94], [8.332, 1.204, 15.942], [6.767, 0.747, 19.527], [1.652, 5.824, 15.017], [9.967, 2.085, 20.928], [4.815, 6.516, 16.814], [3.861, 2.54, 14.862], [4.698, 8.994, 20.755], [9.103, 1.028, 18.65], [7.284, 2.657, 15.974], [0.412, 1.886, 16.843], [8.206, 4.052, 15.894], [0.342, 7.246, 15.593], [10.186, 6.916, 18.074], [4.582, 10.534, 18.306], [5.876, 2.713, 14.969], [3.073, 0.478, 17.757], [5.192, 7.742, 18.321], [3.286, 6.749, 13.953], [2.738, 6.772, 16.603], [9.644, 0.766, 17.105], [1.962, 7.642, 19.104], [5.679, 6.083, 14.814], [3.675, 3.378, 13.094]]}, "run_times": ["melt and quench of 2 cells with the learned potential PET-MAD, 64 runs (170 atoms): 2,926 to 6,431 s each on 4 vCPUs (AMD EPYC, Intel Xeon).", "r²SCAN relaxation, 128 runs (170 atoms): 110 to 1,240 s each on 16 vCPUs (AMD EPYC, Intel Xeon).", "HSE06 single point, 3 runs (170 atoms): 637 to 2,384 s each on 16 vCPUs (AMD EPYC, Intel Xeon)."]}